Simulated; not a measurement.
{"formula": "Ba4Te3Se", "space_group": "Cmmm", "property": "Seebeck coefficient against doping and temperature", "of": {"carriers": "electrons"}, "method": {"name": "Boltzmann equation at a constant relaxation time, on HSE06's bands with spin–orbit coupling, as our own script fitted them to its levels and r²SCAN's", "program": "The DFT code and BoltzTraP2 26.3.1", "known_error": "In our only tests with gaps over 1 eV in r²SCAN, on three oxides and TiCoSb, whose gaps reach 2.2 eV, it fell short of all 14 measured coefficients, typically by a third."}, "notes": ["BoltzTraP2 interpolated the bands from 225 k-points that symmetry leaves distinct, and misses further points near the edges by about 1 meV.", "Each mass is that of one parabolic band with as many electrons and the same conductivity or Seebeck coefficient.", "The values without an axis are for grains of all orientations side by side.", "While one sign of carrier conducts, the coefficient depends on how the relaxation time changes with energy, and not on its length. The second set of values has scattering in proportion to the density of states, which in doped crystals missed measurements by more, nearly always falling short, and sometimes had the wrong sign.", "The highest power factor is sought among the dopings of 10¹⁷ to 10²¹ per cm³ that give the coefficient the carriers' own sign, and leave the Fermi level within 0.5 eV of the gap.", "Doping only moves the Fermi level in the static crystal's bands, which is crude at 10²¹ per cm³. Phonon drag and polarons are left out, and whether the crystal can be so doped or so heated isn't calculated.", "The remaining notes are on the crystal's structure and ground state.", "The gap in r²SCAN+rVV10 is typically 20 to 30% too narrow, by our tests.", "With spin–orbit coupling a gap in r²SCAN+rVV10 is usually too narrow, so it needn't be nearer the real one than the gap without."], "values": {"net_doping_per_cm3": [1e+18, 1e+19, 1e+20, 1e+21], "seebeck_coefficient_microvolt_per_K": {"300 K": [-487, -291, -119, -31], "600 K": [-578, -380, -192, -60], "900 K": [-631, -434, -241, -86]}, "seebeck_coefficient_with_scattering_by_density_of_states_microvolt_per_K": {"300 K": [-428, -239, -85, -17], "600 K": [-526, -330, -149, -37], "900 K": [-580, -383, -194, -56]}, "seebeck_coefficient_by_axis_microvolt_per_K": {"a": {"300 K": [-484, -289, -118, -30], "600 K": [-576, -379, -191, -60], "900 K": [-630, -433, -240, -86]}, "b": {"300 K": [-493, -297, -120, -32], "600 K": [-580, -383, -194, -61], "900 K": [-634, -436, -243, -86]}, "c": {"300 K": [-484, -289, -118, -30], "600 K": [-576, -379, -191, -60], "900 K": [-630, -433, -240, -86]}}, "conductivity_over_relaxation_time_1e18_per_ohm_m_s": {"300 K": [0.073, 0.73, 7.2, 65], "600 K": [0.071, 0.71, 7.0, 65], "900 K": [0.069, 0.69, 6.9, 64]}, "conductivity_over_relaxation_time_by_axis_1e18_per_ohm_m_s": {"a": {"300 K": [0.074, 0.74, 7.2, 64], "600 K": [0.071, 0.71, 7.0, 64], "900 K": [0.069, 0.69, 6.8, 64]}, "b": {"300 K": [0.067, 0.68, 6.9, 65], "600 K": [0.068, 0.68, 6.8, 65], "900 K": [0.068, 0.68, 6.7, 64]}, "c": {"300 K": [0.076, 0.76, 7.4, 66], "600 K": [0.073, 0.73, 7.2, 66], "900 K": [0.071, 0.71, 7.0, 66]}}, "fermi_level_above_the_conduction_band_bottom_eV": {"300 K": [-0.08, -0.01, 0.08, 0.36], "600 K": [-0.21, -0.09, 0.05, 0.36], "900 K": [-0.37, -0.19, 0.01, 0.35]}, "conductivity_mass_in_electron_masses": {"300 K": [0.39, 0.39, 0.39, 0.43], "600 K": [0.4, 0.4, 0.4, 0.43], "900 K": [0.41, 0.41, 0.41, 0.44]}, "seebeck_mass_in_electron_masses": {"300 K": [0.95, 0.95, 0.96, 1.0], "600 K": [0.96, 0.96, 0.97, 1.0], "900 K": [0.97, 0.97, 0.98, 1.0]}, "highest_power_factor_over_relaxation_time_1e10_W_per_m_K2_s": {"300 K": 10, "600 K": 28, "900 K": 52}, "doping_at_that_power_factor_per_cm3": {"300 K": 8e+19, "600 K": 2e+20, "900 K": 4e+20}, "seebeck_coefficient_at_that_power_factor_microvolt_per_K": {"300 K": -131, "600 K": -133, "900 K": -132}, "gap_of_these_bands_eV": 2.07}, "structure": {"cell": {"a": 9.788, "b": 13.833, "c": 4.888}, "sites": [["Ba", "4g", 0.2403, 0, 0], ["Ba", "4j", 0, 0.2448, 0.5], ["Te", "2c", 0.5, 0, 0.5], ["Te", "4e", 0.25, 0.25, 0], ["Se", "2d", 0, 0, 0.5]], "relaxed_in": "r²SCAN+rVV10", "starting_structure": "a calculated one from the Alexandria database"}, "ground_state": {"method": "r²SCAN+rVV10", "program": "dft", "energy_above_hull_meV_per_atom": 15, "magnetic_order": "none"}, "notes_on_the_results": {"notes": ["The bands are r²SCAN's, corrected by a fit to HSE06's own levels at 40 k-points. Near the edges the fit misses a point that is left out of it by about 2 meV, on average.", "The bands have a gap of 2.07 eV, against a gap of 1.74 eV in r²SCAN with spin–orbit coupling.", "Within 0.3 eV of their bottom, the conduction bands have minima at Γ (one valley) and at the zone-boundary point k = (0, 1, 0.5) (one valley, shared by 2 bands, 0.01 eV higher). Here k is in the reciprocal axes of the conventional cell. Valleys with a barrier of under 15 meV between them count as one."]}, "run_times": {"this_property": ["r²SCAN single point, 2 runs (8 atoms): 8 s (32 k-points) and 12 s (120 k-points) on 4 vCPUs (AMD EPYC).", "r²SCAN single point with band energies, 2 runs (8 atoms, 32 k-points): 11 s (bands at 18 k-points) and 16 s (bands at 45 k-points) on 4 vCPUs (AMD EPYC).", "r²SCAN+SOC single point with band energies, 4 runs (8 atoms, 32 k-points): from 11 s (bands at 6 k-points) to 40 s (bands at 102 k-points) on 16 vCPUs (AMD EPYC), summing to 1.8 min.", "Gaussian-process model of a hybrid's correction to the bands, 3 runs: 1 s each on 4 vCPUs (Intel Xeon), summing to 3 s.", "HSE06+SOC single point with band energies, 2 runs (8 atoms, 12 k-points, light settings): 90 s (bands at 15 k-points) and 1.7 min (bands at 19 k-points) on 16 vCPUs (AMD EPYC).", "BoltzTraP2, band interpolation and Boltzmann transport (8 atoms, 8 bands, 225 irreducible k-points): 3 s on 4 vCPUs (Intel Xeon).", "BoltzTraP2, band interpolation and search for valleys (8 atoms, 8 bands, 225 irreducible k-points): 2 s on 4 vCPUs (Intel Xeon).", "Together these used 83 vCPU-minutes."]}}